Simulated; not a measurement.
{"step": "H2O* + O* → 2 OH*", "face": "RhAl(110)", "about": "Part of a network of reactions for the thermal atomic layer deposition of RhAl on itself. The slab was cut from the crystal at rev-vdW-DF2's lattice (a = 2.990 Å), and is 6.4 Å thick, with its lowest 50% of atoms held and Al and Rh outermost. In rev-vdW-DF2 it had the lowest surface energy of 8 endings of 5 low-index faces that aren't polar, each in its smallest cell, at chemical potentials midway between those of the film's equilibria with its two neighbouring solids. In rev-vdW-DF2's tests of this slab with Cl, CO and an adatom, a finer k-mesh than the energies' moved an energy of adsorption by up to 0.04 eV (2.3%), a wider cell (where the site was the same) by 0.009 eV (0.5%), and more held layers by 0.06 eV (3.7%), where the percentages are of those energies' mean size.", "method": "Plane-wave PAW DFT in our DFT code. rev-vdW-DF2 made the structures and vibrations, from starts that learned potentials proposed, and r²SCAN+rVV10, optB88-vdW and RPBE are single points on those structures. optB88-vdW is close kin to rev-vdW-DF2, so their agreement shows little, and RPBE has no dispersion, so it binds large fragments too weakly. A star marks what is adsorbed. Each fragment is alone in its cell on a clean face, where a film that grows is crowded and rough. Energies are electronic, with no zero-point energy unless they say so. The slab is Al32Rh32, with its lowest 32 atoms held, in a cell of 1.01 nm² by 22.5 Å, with a dipole correction. Its k-mesh is 2×2 shifted for structures and 3×3 for energies, which are extrapolated from a Gaussian smearing of 0.2 eV. Each energy had a search for lower electronic states. rev-vdW-DF2's also tested for a magnet, and the other methods have spin only where it found one. Wavenumbers are with the slab held still, so by the reduced mass the stretch of a bond to one of its atoms is too low, by up to about half where that atom is much the lighter. Reactants and products are each at their lowest found, and apart, from runs that aren't among those timed here. Atoms count as bonded within 1.22 times the sum of their covalent radii plus 0.1 Å, and hollows of different stacking aren't told apart.", "search": "The learned potential PET-MAD began 18 scans and 40 guesses with the bonds half made, and refined the lowest, which it also tried at 24 other places. Another learned potential climbed from 32 copies of the lowest tops. DFT tried 2 of the lowest paths, and a lower one may exist. Moves between sites and conformers are taken to be faster than the step. One calculator jumped between all these structures, which is the likely cause of any warning on its trajectory's energy.", "known_errors": ["Against 15 barriers of small molecules on Ru, Rh, Ir and NiAl, derived from measurements (three are those of functionals that match molecular beams, one of them RPBE), the mean absolute error was 0.41 eV (46% of the mean size) in rev-vdW-DF2, 0.50 (55%) in r²SCAN+rVV10, 0.35 (39%) in optB88-vdW and 0.16 (18%) in RPBE. On average rev-vdW-DF2 put the 7 from the gas 0.56 eV (77%) too low, the 5 splittings on the surface 0.29 eV (31%) too low and the 3 recombinations 0.28 eV (22%) too high. In rev-vdW-DF2, 29 differences between them of over 0.2 eV (0.87 on average) were 58% off, and 86% had the right sign. So rev-vdW-DF2 missed our pass mark (0.2 eV and 25%, with differences under 50% off and 85% right in sign). RPBE met it. Trends between faces are barely tested. No measured case had a halogen, a precursor or a large ligand, or was on Mo or a silicide.", "A random 162 steps were searched again on PET-MAD alone, about three times as hard and from another seed. In rev-vdW-DF2 its top was over 0.1 eV lower (about 14% of a typical barrier) in 24, and that much higher in 11. Only 10 of the lower ones were converged saddles that lead to the products, and those were at most 0.5 eV lower.", "As a test of the program alone, VASP made r²SCAN+rVV10 single points on the same structures for 1099 steps of smaller fragments without spin. Its barriers differed from our DFT code's by a mean 0.004 eV (0.6% of their mean size), and by at most 0.03."], "outcome": "The top is a saddle that was converged on DFT's forces, with a negative curvature along its mode. DFT relaxations from its two sides gave the structures before and after it. Those could stop at 0.05 eV/Å, so either may be a shelf and no true minimum.", "top_above_the_reactants_eV": {"rev-vdW-DF2": 0.31, "r²SCAN+rVV10": 0.34, "optB88-vdW": 0.33, "RPBE": 0.4, "range": "0.09 eV, 26% of their mean size (0.03 eV without RPBE)"}, "reaction_energy_eV": {"rev-vdW-DF2": -0.27, "r²SCAN+rVV10": -0.33, "optB88-vdW": -0.24, "RPBE": -0.06, "range": "0.27 eV, 120% of their mean size (0.09 eV without RPBE)", "signs": "agree"}, "rates": {"about": "By transition-state theory, at kT/h over the highest in free energy of the top and the two sides, with no tunnelling, diffusion or count of equivalent paths. Where two fragments meet, a constant is per site, and is to be multiplied by both coverages. The adsorbate's atoms vibrate harmonically on a rigid slab, with imaginary modes and those under 50 cm⁻¹ raised to that, which understates the entropy of what is loosely bound.", "°C": [200, 300, 400], "forward": {"rev-vdW-DF2_zero_point_change_to_the_top_eV": -0.1, "rev-vdW-DF2_prefactor_over_the_top_at_300_°C_per_s": "6.7e+11", "log10_rate_constant_per_s": {"rev-vdW-DF2": [9.6, 10.0, 10.2], "r²SCAN+rVV10": [9.3, 9.7, 10.0], "optB88-vdW": [9.5, 9.8, 10.1], "RPBE": [8.7, 9.2, 9.6], "range": [0.9, 0.8, 0.6], "range_without_RPBE": [0.3, 0.3, 0.2]}}, "backward": {"rev-vdW-DF2_zero_point_change_to_the_top_eV": -0.08, "rev-vdW-DF2_prefactor_over_the_top_at_300_°C_per_s": "3.0e+12", "log10_rate_constant_per_s": {"rev-vdW-DF2": [7.2, 8.1, 8.8], "r²SCAN+rVV10": [6.2, 7.3, 8.1], "optB88-vdW": [7.3, 8.2, 8.8], "RPBE": [8.4, 9.1, 9.6], "range": [2.2, 1.8, 1.5], "range_without_RPBE": [1.1, 0.9, 0.7]}}}, "in_rev-vdW-DF2": {"apart": {"H2O*": "O to 1 Al", "O*": "O to 2 Al and 1 Rh", "OH*": "O to 2 Al and 1 Rh"}, "along_the_path": {"before": {"eV_against_the_top_on_the_structures_mesh": -0.03, "parting_O1–H3_Å": 1.04, "forming_H3–O4_Å": 1.56, "bonded": "O to 1 Al; O to 1 Al and 2 Rh"}, "top": {"eV_against_the_top_on_the_structures_mesh": 0.0, "parting_O1–H3_Å": 1.19, "forming_H3–O4_Å": 1.27, "bonded": "O to 1 Al; O to 1 Al and 2 Rh"}, "after": {"eV_against_the_top_on_the_structures_mesh": -0.39, "parting_O1–H3_Å": 2.03, "forming_H3–O4_Å": 0.98, "bonded": "O to 1 Al; O to 1 Al and 1 Rh"}}, "at_the_top": {"bonds_to_the_slab_Å": {"O1–Al(s)": [1.9], "O4–Al(s)": [1.78], "O4–Rh(s)": [2.28, 2.31]}, "own_bonds_Å": {"O1–H2": 0.97, "O1–H3": 1.19}, "bader_charge_e": -1.44, "bader_charges_e": {"O1": -1.32, "H2": 0.56, "H3": 0.63, "O4": -1.31}, "work_function_eV": {"clean": 5.05, "with_it": 4.77}, "d_band_centre_of_the_bonded_atoms_when_clean_eV": -1.61, "largest_move_of_a_slab_atom_Å": 0.42, "wavenumbers_cm-1": "722i 132 170 269 348 416 462 739 752 1205 1527 3673", "structure_Å": "O1 0.00 0.00 2.14; H2 -0.21 -0.72 2.76; H3 -0.96 0.66 1.91; O4 -1.85 1.32 1.29; Al(s) 0.63 -0.45 0.40; Al(s) -3.03 2.12 0.22; Rh(s) -0.28 1.96 -0.23; Rh(s) -1.97 -0.42 -0.23"}}, "run_times": ["a search for a fragment's poses with the learned potential PET-MAD (67 atoms): 60 s on 16 vCPUs (AMD EPYC).", "a search for a step's saddles with the learned potential PET-MAD (68 atoms): 749 s on 16 vCPUs (AMD EPYC).", "rev-vdW-DF2 search for a saddle and its ends in our DFT code, with the learned potential PET-MAD choosing the steps, 2 runs (68 atoms): 93 to 380 s each on 16 vCPUs (AMD EPYC, Intel Xeon).", "rev-vdW-DF2 relaxation of a slab in our DFT code (64 atoms): 21 s on 16 vCPUs (AMD EPYC).", "rev-vdW-DF2 single point on a slab in our DFT code, with a search for lower electronic states, 3 runs (64 to 68 atoms): 12 to 143 s each on 16 vCPUs (AMD EPYC).", "r²SCAN+rVV10 single point on a slab in our DFT code, with a search for lower electronic states, 2 runs (64 to 68 atoms): 55 to 140 s each on 16 vCPUs (AMD EPYC).", "optB88-vdW single point on a slab in our DFT code, with a search for lower electronic states, 2 runs (64 to 68 atoms): 19 to 26 s each on 16 vCPUs (AMD EPYC).", "RPBE single point on a slab in our DFT code, with a search for lower electronic states, 2 runs (64 to 68 atoms): 16 to 19 s each on 16 vCPUs (AMD EPYC).", "searches for saddles and their ends with a learned potential, and not DFT (68 atoms): 6 s on one shared H100.", "rev-vdW-DF2 force constants of an adsorbate by finite differences in our DFT code (68 atoms): 389 s on 16 vCPUs (AMD EPYC)."]}